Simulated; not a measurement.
{"formula": "BiTeS", "space_group": "C2/m", "property": "phonon spectrum", "method": {"name": "harmonic phonons by finite displacements in r²SCAN+rVV10", "program": "Our DFT code for the forces and phonopy 4.13 for the dynamical matrices, with our own scripts for the force constants, their interpolation and the sums", "known_error": "In our tests of r²SCAN, 11 of 136 crystals with a measured structure had an imaginary mode, and in 7 crystals whose lowest mode was at 20i to 73i cm⁻¹, VASP's lay within 9 cm⁻¹ of it. Those tests had phonopy's usual interpolation, and not this one, which hasn't been tested against measurement. It's least sure for the softest sound waves, which it can make too stiff or too soft, above all in layers, chains or molecules."}, "notes": ["The force constants are from frozen waves at 6 distinct wavevectors, on a superlattice that is at least 8 Å across. The softest waves were calculated again with more k-points.", "The electrons are smeared by 0.15 eV, which weakens any anomaly that comes from the Fermi surface.", "The zone's boundary is listed only where a wave doubles the cell.", "In a metal an imaginary mode can depend on the functional: in our test on a compound without moments, one of about 70i cm⁻¹ in r²SCAN was a real 75 in PBEsol.", "The k-points can move a metal's low modes far: in our tests a denser mesh raised one by half in one metal, and made a large imaginary one real in another.", "A negative frequency is an imaginary one.", "Wavevectors q are in the reciprocal axes of the conventional cell.", "The vibrations are calculated without spin–orbit coupling, which can shift them with such heavy atoms."], "caution": "Some of these results are doubtful; see the notes after them.", "structure": {"cell": {"a": 15.265, "b": 4.265, "c": 5.859, "beta": 107.04}, "sites": [["Bi", "4i", 0.1609, 0, 0.2548], ["Te", "4i", 0.4887, 0, 0.7268], ["S", "4i", 0.214, 0, 0.7155]], "relaxed_in": "r²SCAN+rVV10", "starting_structure": "a calculated one from the Alexandria database"}, "values": {"has_imaginary_modes": true, "most_imaginary_frequency_cm-1": -18, "most_imaginary_at": "q = (1, 0, 0)", "highest_frequency_cm-1": 296, "optical_frequencies_at_gamma_cm-1": [30, 46, 55, 56, 82, 82, 106, 117, 142, 150, 190, 200, 203, 258, 275], "frequencies_at_zone_boundary_cm-1": {"q = (1, 0, 0)": [-18, 25, 29, 38, 43, 56, 74, 78, 81, 109, 121, 124, 156, 183, 203, 217, 267, 275], "q = (0, 0, 1/2)": [-14, 10, 40, 45, 49, 60, 86, 90, 98, 113, 126, 151, 170, 188, 205, 207, 284, 296], "q = (1, 0, 1/2)": [19, 24, 33, 40, 56, 73, 82, 84, 102, 105, 127, 158, 173, 184, 200, 214, 284, 290], "q = (1/2, 1/2, 0)": [33, 35, 38, 49, 50, 68, 77, 82, 89, 102, 114, 117, 172, 183, 190, 194, 268, 269], "q = (1/2, 1/2, 1/2)": [35, 36, 48, 48, 71, 78, 84, 97, 100, 105, 122, 170, 175, 180, 189, 192, 285, 286]}, "dispersion_cm-1": {"(ζ, 0, 0)": {"ζ = 0": [0, 0, 0, 30, 46, 55, 55, 82, 82, 106, 117, 142, 150, 190, 200, 203, 258, 275], "ζ = 1/4*": [-4, 7, 14, 32, 45, 56, 59, 82, 82, 107, 117, 140, 150, 189, 201, 205, 259, 275], "ζ = 1/2*": [-11, 14, 25, 35, 43, 56, 67, 80, 81, 109, 118, 133, 152, 187, 202, 210, 262, 275], "ζ = 3/4*": [-16, 20, 30, 37, 42, 56, 73, 79, 81, 109, 120, 127, 154, 184, 203, 215, 265, 275], "ζ = 1": [-18, 25, 29, 38, 43, 56, 74, 78, 81, 109, 121, 124, 156, 183, 203, 217, 267, 275]}, "(0, ζ, 0)": {"ζ = 0": [0, 0, 0, 30, 46, 55, 55, 82, 82, 106, 117, 142, 150, 190, 200, 203, 258, 275], "ζ = 1/4*": [21, 28, 46, 49, 57, 64, 78, 87, 89, 103, 109, 132, 158, 171, 195, 207, 263, 273], "ζ = 1/2*": [33, 37, 37, 48, 51, 73, 73, 83, 89, 102, 114, 117, 171, 184, 192, 192, 268, 268], "ζ = 3/4*": [32, 38, 41, 44, 53, 64, 75, 85, 95, 107, 110, 123, 160, 175, 196, 213, 265, 273], "ζ = 1": [-18, 25, 29, 38, 43, 56, 74, 78, 81, 109, 121, 124, 156, 183, 203, 217, 267, 275]}, "(0, 0, ζ)": {"ζ = 0": [0, 0, 0, 30, 46, 55, 55, 82, 82, 106, 117, 142, 150, 190, 200, 203, 258, 275], "ζ = 1/8*": [-3, 7, 23, 32, 52, 57, 58, 83, 83, 109, 117, 146, 150, 189, 201, 203, 262, 277], "ζ = 1/4*": [-7, 11, 36, 36, 53, 61, 72, 85, 87, 113, 119, 151, 156, 188, 203, 204, 272, 285], "ζ = 3/8*": [-12, 11, 39, 42, 51, 61, 83, 89, 94, 114, 124, 151, 166, 188, 204, 206, 281, 293], "ζ = 1/2": [-14, 10, 40, 45, 49, 60, 86, 90, 98, 113, 126, 151, 170, 188, 205, 207, 284, 296]}}, "density_of_states": {"bin_width_cm-1": 20, "percent_of_modes": [2, 11, 13, 9, 14, 11, 3, 5, 8, 8, 6, 0, 0, 7, 4], "percent_imaginary": 0.3}, "mean_frequency_cm-1": null, "zero_point_energy_meV_per_atom": null, "vibrational_entropy_J_per_K_mol_atoms": null, "isochoric_heat_capacity_J_per_K_mol_atoms": null}, "ground_state": {"method": "r²SCAN+rVV10", "program": "our DFT code", "energy_above_hull_meV_per_atom": 53, "magnetic_order": "none"}, "notes_on_the_results": {"notes": ["For the interpolation, each force constant is shared among its pair's periodic images, with weights that fall as the seventh power of their distance, and the shares are then adjusted to meet Born and Huang's conditions of rotational invariance and zero stress. That leaves the modes at the superlattice's own wavevectors as they were calculated.", "There are imaginary modes at 2 of the 6 wavevectors that were calculated. The lowest calculated mode is 18i cm⁻¹ at the zone-boundary point q = (1, 0, 0). It has 61% of its kinetic energy on Bi and 34% on Te, and moves the atoms mostly along b. So the crystal, as calculated, would probably distort at 0 K, unless zero-point motion prevents it. Heat can make such a structure stable, which harmonic phonons can't show.", "The sums over the modes don't count as values, since they need every mode to be real. With every imaginary mode, which is 0.3% of all, taken as a real one of the same size, the sums over the zone give a mean frequency of 122 cm⁻¹, a zero-point energy of 22.8 meV per atom, and at 298 K an entropy of 44.3 and a heat capacity of 24.0 J/(K·mol of atoms). The lowest gap in the spectrum runs from 217 to 258 cm⁻¹.", "It's calculated as a metal, without LO–TO splitting, so if the real crystal has a gap, the top of each band of modes may be too low.", "The dispersion's lines are in the reciprocal axes of the conventional cell, and run from Γ up to the wave that doubles the primitive cell. A point with * is interpolated, which is least sure for the lowest branches, and can make a real mode imaginary, or an imaginary one real. On a superlattice under 10 Å across, a low mode with * can be off by half or more, as one was in our test of HfVGe.", "The remaining notes are on the crystal's structure and ground state.", "The ground state's bands, in r²SCAN+rVV10, touch or overlap only slightly, and that functional can close a real gap.", "Spin–orbit coupling takes the ground state's density of states at the Fermi level from 0.05 to 0.07 per eV per atom."]}, "run_times": {"this_property": ["Our DFT code, r²SCAN+rVV10 single point, 68 runs: from 14 s (6 atoms, 576 k-points) to 1.9 min (12 atoms, 640 k-points) on 16 vCPUs (AMD EPYC), summing to 55 min.", "phonopy, phonon spectrum and thermal properties from given force constants (6 atoms): 2 s on 4 vCPUs (Intel Xeon).", "phonopy, phonon spectrum and thermal properties from given force constants (6 atoms): 2 s on 1 vCPU (Intel Xeon).", "phonopy, phonon density of states from given force constants (6 atoms): 1 s on 1 vCPU (Intel Xeon).", "phonopy, phonon dispersion from given force constants (6 atoms): 1 s on 1 vCPU (Intel Xeon).", "Together these used 15 vCPU-hours."]}}